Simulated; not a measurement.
{"formula": "KMnHP3O10", "space_group": "P-1", "property": "magnetic ordering temperature, exchange couplings and magnons", "method": {"name": "r²SCAN+U (U = 1.7 eV on Mn) fit to collinear orders' energies, with a classical Monte Carlo", "program": "The DFT code and UppASD 6.0.2", "known_error": "On oxides and fluorides with a U it was mostly too low, and came within a quarter of the measured ordering temperature for 7 of 9 in our first test but only 1 of 11 in a second, where it gave 0.1 to 2 times the measured one, and it was far too high for a ferromagnetic iodide."}, "notes": ["These values belong to the calculated collinear order, which may well not be the real one, and another order would have others.", "The couplings are from the energies of collinear orders, with the relaxed crystal held. 14 runs were made, in cells of up to 64 atoms. The k-meshes have 12 to 36 points.", "The model leaves out anisotropy, which can hold a collinear order against a small gain.", "The Curie–Weiss temperature is much rougher than an ordering temperature, and can have the wrong sign where couplings compete.", "A coupling's neighbours are the number of such pairs that an atom of its first site has, on average.", "With the same couplings, quantum spins S would have mean-field and Curie–Weiss temperatures (S + 1)/S times as large as these classical ones.", "With a U the couplings and magnons may still be too strong. Classical spins order too low, which can hide that in the temperature.", "An element's sites are numbered as they come in the structure.", "The remaining notes are on the crystal's structure and ground state.", "In our tests on oxides, the gap in r²SCAN with a U missed measured ones by 0.5 eV on average, and was about as often too wide as too narrow.", "r²SCAN+U can choose the wrong magnetic order, or give one to a crystal that really has none."], "caution": "Some of these results are doubtful; see the notes after them.", "structure": {"cell": {"a": 7.184, "b": 7.314, "c": 9.189, "alpha": 71.38, "beta": 73.66, "gamma": 70.36}, "sites": [["K", "2i", 0.0719, 0.4581, 0.2411], ["Mn", "1a", 0, 0, 0], ["Mn", "1h", 0.5, 0.5, 0.5], ["H", "1b", 0, 0, 0.5], ["H", "1e", 0.5, 0.5, 0], ["P", "2i", 0.2409, 0.8837, 0.2863], ["P", "2i", 0.3359, 0.6916, 0.7962], ["P", "2i", 0.3526, 0.1042, 0.7151], ["O", "2i", 0.0969, 0.041, 0.3705], ["O", "2i", 0.1392, 0.7276, 0.9106], ["O", "2i", 0.1798, 0.1474, 0.8494], ["O", "2i", 0.1831, 0.885, 0.1402], ["O", "2i", 0.2823, 0.6725, 0.3911], ["O", "2i", 0.3324, 0.5736, 0.6876], ["O", "2i", 0.3477, 0.2661, 0.5681], ["O", "2i", 0.3604, 0.9052, 0.6786], ["O", "2i", 0.4484, 0.9478, 0.2202], ["O", "2i", 0.4776, 0.395, 0.1301]], "relaxed_in": "r²SCAN+U (U = 1.7 eV on Mn)", "starting_structure": "a calculated one from the Materials Project"}, "values": {"curie_temperature_K": null, "mean_field_temperature_K": null, "curie_weiss_temperature_K": 40, "model_keeps_the_order": false, "magnon_bandwidth_meV": null, "mean_spins_with_what_they_induce_μB": {"Mn1": 4.0, "Mn2": 4.0}, "chief_couplings": [{"pair": "Mn1–Mn2", "distance_Å": 6.02, "neighbours": 2, "J_meV": -0.18}, {"pair": "Mn1–Mn2", "distance_Å": 6.09, "neighbours": 2, "J_meV": 1.08}, {"pair": "Mn1–Mn2", "distance_Å": 6.32, "neighbours": 2, "J_meV": 4.35}, {"pair": "Mn2–Mn2", "distance_Å": 7.31, "neighbours": 2, "J_meV": -0.06}]}, "ground_state": {"method": "r²SCAN+U", "program": "dft", "energy_above_hull_meV_per_atom": 0, "magnetic_order": "ferromagnetic", "kind_of_order_is_decided_in_this_method": false}, "notes_on_the_results": {"notes": ["They are fitted to E = −Σ J e·e over pairs of unit vectors, so a positive J favours parallel spins. There are 7 couplings, out to 7.3 Å, which take in those of longer bonds. Of the couplings, 3 are too small to tell from none, and taken as none. The fit misses the energies by 0.01 meV per spin, where those energies span 11 meV per spin. One of the orders lies 0.40 meV per spin below the calculated order.", "All of one atom's couplings add up to: Mn1 +10.5, Mn2 +10.4 meV.", "Cooled in UppASD, the model ends in another collinear order, 0.41 meV per spin below this order. That gain is 7.3% of the cooled state's energy. In that state the Mn1–Mn2 pairs at 6.02 Å that are parallel in this order have a mean cosine of −1.00, and the Mn2–Mn2 pairs at 7.31 Å that are parallel in this order have a mean cosine of −1.00.", "In a classical Monte Carlo (UppASD) the cooled state orders at 23 K, against 44 K in mean field. Since that state isn't the collinear order that was calculated, neither of its temperatures is given as a value.", "The remaining notes are on the crystal's structure and ground state.", "The magnetic order is undecided, since the lowest states are too close to rank with confidence."]}, "run_times": {"this_property": ["r²SCAN+U single point, 14 runs (spin-polarised): from 18 s (64 atoms, 12 k-points) to 38 s (64 atoms, 18 k-points) on 16 vCPUs (AMD EPYC), summing to 5.9 min.", "UppASD, classical Heisenberg Monte Carlo temperature scan with the model's ground state (2 spins and 7 couplings per cell, supercells of some thousands of spins): 28 s on 16 vCPUs (AMD EPYC).", "Together these used 1.7 vCPU-hours."]}}